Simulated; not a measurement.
{"formula": "NaCuTiS3", "space_group": "Pnma", "property": "point defect", "of": {"defect": "N on S's site", "site": ["S", "4c", 0.0948, 0.25, 0.5653]}, "method": {"name": "r²SCAN supercell at one k-point, searched from several starting structures in PBEsol, corrected for its size, and set against HSE06's band edges", "program": "VASP 6.6.1, with our DFT code for the band edges and the permittivity, and pydefect 0.10.1 for the correction", "known_error": "Twenty-four acceptors' levels were 0.26 eV from measured ones on average, and mostly too deep; formation energies were 0.5 eV off for Schottky and Frenkel pairs, nearly all in halides, and a like calculation of neutral oxygen vacancies was 0.8 eV off."}, "notes": ["Charges from +1 to −1 were calculated, in a supercell of 72 atoms whose images lie 9.6 Å apart. There, at one mean-value k-point, away from Γ, VASP relaxed twelve defect structures with PBEsol, and then, with r²SCAN, the best at each charge that the defect held. A relaxation stops, often at its first step in the second functional, once it is predicted to gain under 4 meV more in the first or 8 meV in the second, and that gain is counted. One that runs out of steps may have up to 50 meV left. The size correction (after Kumagai and Oba) uses a static permittivity of 10 to 74 by axis, from our DFT code's perturbation theory with r²SCAN. That functional gives this crystal a direct gap of only 0.29 eV, so the permittivity is a rough one, from a coarse k-mesh that avoids the points of high symmetry. Of three sites it is on the one that is lowest at a charge of −1, by 0.24 and 0.92 eV in PBEsol. Its other charges were started only there, and on another site its levels may differ.", "N₂ is taken as no richer than at 1000 K and 1 bar, and all else is at 0 K.", "The remaining notes are on the crystal's structure and ground state.", "r²SCAN puts Cu's and Ag's filled d levels too high, so such a compound's gap is typically 0.6 to 1.1 eV too narrow, and can close."], "caution": "Some of these results are doubtful; see the notes after them.", "values": {"host_band_gap_eV": 0.96, "stable_charges": [0, -1], "transition_levels": [{"charges": "0/-1", "above_valence_band_eV": 0.07, "below_conduction_band_eV": 0.89, "kind": "probably a shallow acceptor"}], "formation_energy_with_fermi_level_at_valence_band_top_eV": {"+1": 2.08, "0": 1.71, "-1": 1.78}, "formation_energy_with_fermi_level_in_mid_gap_eV": 1.3, "growth_for_these_energies": {"favours_the_defect": "most", "chemical_potentials_from_elements_at_0_K_eV": {"N": -1.03, "S": -0.98}, "in_equilibrium_with": ["N₂ gas at 1000 K and 1 bar", "solid TiN from the Materials Project", "solid Na₂Cu₂TiS₄ from our own calculations"]}, "unpaired_electrons": {"0": 1, "-1": 0}}, "structure": {"cell": {"a": 12.886, "b": 3.572, "c": 9.587}, "sites": [["Na", "4c", 0.234, 0.25, 0.0421], ["Cu", "4c", 0.4885, 0.25, 0.5947], ["Ti", "4c", 0.0116, 0.25, 0.3258], ["S", "4c", 0.0948, 0.25, 0.5653], ["S", "4c", 0.3665, 0.25, 0.761], ["S", "4c", 0.401, 0.25, 0.3728]], "relaxed_in": "r²SCAN", "starting_structure": "a calculated one from the Materials Project"}, "ground_state": {"method": "r²SCAN", "program": "our DFT code", "energy_above_hull_meV_per_atom": 0, "magnetic_order": "none"}, "notes_on_the_results": {"notes": ["Aligned by the mean electrostatic potential, HSE06's valence-band top lies 0.42 eV below r²SCAN's, and its conduction-band bottom 0.24 eV above r²SCAN's, whose gap is 0.29 eV with the supercell's settings. Unless it is said below, a deep level stays put while those edges move, so its depth changes by that edge's shift.", "No positive state was found to be stable in the gap (though the crossing (+1/0) lies only 0.37 eV inside the valence band). At a charge of 0 the hole has a wide orbital made of the band's own states, so that hole's energy is counted from the valence-band top, and moves with it from r²SCAN to HSE06.", "At a charge of −1, it has 3 Ti at 1.95 to 2.04 Å, where S had 3 Ti at 2.48 to 2.53 Å and 2 Na at 2.85 Å (of which 2 Na are now 3.13 Å away), and lies 0.5 Å off the site. At a charge of 0, with one unpaired electron, it has 3 Ti at 1.95 to 1.99 Å, where S had 3 Ti at 2.48 to 2.53 Å and 2 Na at 2.85 Å (of which 2 Na are now 3.22 Å away), and lies 0.5 Å off the site.", "At a charge of +1 it or the atoms near it can rearrange, but the best such structure that was found misses being stable by 0.37 eV where it comes nearest: it has 1 S at 1.76 Å and 2 Ti at 1.92 to 1.97 Å, where S had 3 Ti at 2.48 to 2.53 Å and 2 Na at 2.85 Å (of which 2 Na are now 3.48 to 4.32 Å away and 1 Ti is now 3.30 Å away), and lies 1.5 Å off the site.", "Not every starting structure settled in the search for a distortion that traps a hole at a charge of −1, so a lower state at a charge of 0 may have been missed.", "The level (0/−1) is probably shallow, since nearly all of its depth is the correction for the cell's size. Only the nearest neighbours are listed, so longer bonds may be left out."]}, "run_times": {"this_property": ["Our DFT code, r²SCAN single point (24 atoms, 20 k-points): 12 s on 4 vCPUs (AMD EPYC).", "Our DFT code, HSE06 single point with band energies, 2 runs (24 atoms, 48 k-points): 2.6 min (bands at 1 k-point) and 3.3 min (bands at 5 k-points) on 32 vCPUs (AMD EPYC).", "Our DFT code, HSE06 single point (24 atoms, 48 k-points): 2.5 min on 32 vCPUs (AMD EPYC).", "Our DFT code, r²SCAN single point with band energies (24 atoms, 48 k-points, bands at 4 k-points): 13 s on 4 vCPUs (AMD EPYC).", "Our DFT code, r²SCAN DFPT permittivity and Born charges with their ground state (24 atoms, 24 k-points): 6.5 min on 16 vCPUs (AMD EPYC).", "Our DFT code, r²SCAN DFPT Γ-point phonons with their ground state (24 atoms, 24 k-points): 51 min on 16 vCPUs (AMD EPYC).", "pydefect, finite-size charge corrections, 11 runs: 2 to 3 s each on 4 vCPUs, summing to 30 s.", "Its runs, timed or not, include those on the perfect crystal, and any on an element, but not those behind its hull of competing phases."]}}